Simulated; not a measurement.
{"formula": "CaCd2TeO6", "space_group": "P2_1/c", "property": "band gap", "method": {"name": "HSE06, without phonons or spin–orbit coupling, but for the values that name the coupling", "program": "dft", "known_error": "In our tests on 31 oxides and halides of Zn, Cd, Ga, In, Ge, Sn or Sb, HSE06's gap was nearly always narrower than the measured one, by 0.55 eV on average."}, "notes": ["The change that spin–orbit coupling makes to the gap is from HSE06 made self-consistent with it."], "structure": {"cell": {"a": 5.54, "b": 5.706, "c": 9.772, "beta": 124.48}, "sites": [["Ca", "2a", 0, 0, 0], ["Cd", "4e", 0.2503, 0.0438, 0.74], ["Te", "2d", 0.5, 0, 0.5], ["O", "4e", 0.1608, 0.0771, 0.2785], ["O", "4e", 0.2587, 0.6724, 0.0468], ["O", "4e", 0.4196, 0.2222, 0.0822]], "relaxed_in": "r²SCAN", "starting_structure": "a calculated one from the Alexandria database"}, "values": {"band_gap_eV": 3.45, "gap_type": "direct", "valence_top_at": "Γ", "conduction_bottom_at": "Γ", "least_direct_gap_eV": 3.45, "band_gap_with_spin_orbit_eV": 3.45, "least_direct_gap_with_spin_orbit_eV": 3.45}, "ground_state": {"method": "r²SCAN", "program": "dft", "energy_above_hull_meV_per_atom": 3, "band_gap_eV": 2.44, "band_gap_with_spin_orbit_eV": 2.44, "magnetic_order": "none"}, "run_times": {"this_property": ["HSE06 single point with band energies (20 atoms, 32 k-points, bands at 2 k-points): 32 s on 16 vCPUs (Intel Xeon).", "HSE06 single point (20 atoms, 18 k-points): 15 s on 16 vCPUs (Intel Xeon).", "HSE06+SOC single point (20 atoms, 18 k-points): 3.4 min on 16 vCPUs (Intel Xeon).", "Together these used 66 vCPU-minutes."]}}